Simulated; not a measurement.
{"formula": "Pb2O(SO4)", "space_group": "C2/m", "property": "Seebeck coefficient against doping and temperature", "of": {"carriers": "electrons"}, "method": {"name": "Boltzmann equation at a constant relaxation time, on r²SCAN's bands with spin–orbit coupling", "program": "The DFT code and BoltzTraP2 26.3.1", "known_error": "In our only tests with gaps over 1 eV in r²SCAN, on three oxides and TiCoSb, whose gaps reach 2.2 eV, it fell short of all 14 measured coefficients, typically by a third."}, "notes": ["BoltzTraP2 interpolated the bands from 256 k-points that symmetry leaves distinct, and misses further points near the edges by about 1 meV.", "Each mass is that of one parabolic band with as many electrons and the same conductivity or Seebeck coefficient.", "The values without an axis are for grains of all orientations side by side. In so low a symmetry the axes are the conductivity's principal ones, which are found anew at each doping and temperature.", "While one sign of carrier conducts, the coefficient depends on how the relaxation time changes with energy, and not on its length. The second set of values has scattering in proportion to the density of states, which in doped crystals missed measurements by more, nearly always falling short, and sometimes had the wrong sign.", "The highest power factor is sought among the dopings of 10¹⁷ to 10²¹ per cm³ that give the coefficient the carriers' own sign, and leave the Fermi level within 0.5 eV of the gap.", "Doping only moves the Fermi level in the static crystal's bands, which is crude at 10²¹ per cm³. Phonon drag and polarons are left out, and whether the crystal can be so doped or so heated isn't calculated.", "The remaining notes are on the crystal's structure and ground state.", "The gap in r²SCAN is typically 20 to 30% too narrow, by our tests.", "With spin–orbit coupling a gap in r²SCAN is usually too narrow, so it needn't be nearer the real one than the gap without."], "structure": {"cell": {"a": 13.809, "b": 5.704, "c": 7.077, "beta": 115.48}, "sites": [["Pb", "4i", 0.0265, 0, 0.2723], ["Pb", "4i", 0.3538, 0, 0.8957], ["S", "4i", 0.3315, 0, 0.3418], ["O", "4g", 0, 0.2471, 0], ["O", "4i", 0.2146, 0, 0.2871], ["O", "4i", 0.3946, 0, 0.5722], ["O", "8j", 0.1429, 0.2882, 0.7504]], "relaxed_in": "r²SCAN", "starting_structure": "a measured one from the Crystallography Open Database"}, "values": {"net_doping_per_cm3": [1e+18, 1e+19, 1e+20, 1e+21], "seebeck_coefficient_microvolt_per_K": {"300 K": [-462, -267, -102, -23], "600 K": [-554, -357, -172, -48], "900 K": [-610, -412, -222, -73]}, "seebeck_coefficient_with_scattering_by_density_of_states_microvolt_per_K": {"300 K": [-408, -217, -65, 18], "600 K": [-496, -300, -118, 17], "900 K": [-546, -349, -158, 2]}, "seebeck_coefficient_by_axis_microvolt_per_K": {"best conducting": {"300 K": [-464, -270, -105, -36], "600 K": [-560, -364, -180, -65], "900 K": [-622, -424, -235, -88]}, "second": {"300 K": [-460, -266, -100, -8], "600 K": [-548, -351, -165, -23], "900 K": [-598, -400, -208, -48]}, "third": {"300 K": [-461, -266, -101, -9], "600 K": [-550, -353, -167, -36], "900 K": [-603, -405, -214, -69]}}, "conductivity_over_relaxation_time_1e18_per_ohm_m_s": {"300 K": [0.039, 0.39, 3.6, 23], "600 K": [0.035, 0.35, 3.3, 21], "900 K": [0.031, 0.31, 2.9, 18]}, "conductivity_over_relaxation_time_by_axis_1e18_per_ohm_m_s": {"best conducting": {"300 K": [0.051, 0.51, 4.9, 37], "600 K": [0.048, 0.48, 4.6, 35], "900 K": [0.044, 0.43, 4.2, 31]}, "second": {"300 K": [0.05, 0.49, 4.6, 23], "600 K": [0.044, 0.44, 4.1, 20], "900 K": [0.037, 0.36, 3.4, 18]}, "third": {"300 K": [0.016, 0.16, 1.5, 7.7], "600 K": [0.014, 0.14, 1.3, 7.1], "900 K": [0.012, 0.12, 1.1, 6.4]}}, "fermi_level_above_the_conduction_band_bottom_eV": {"300 K": [-0.07, -0.01, 0.09, 0.35], "600 K": [-0.21, -0.08, 0.06, 0.33], "900 K": [-0.37, -0.18, 0.01, 0.3]}, "conductivity_mass_in_electron_masses": {"300 K": [0.72, 0.73, 0.77, 1.2], "600 K": [0.79, 0.8, 0.84, 1.4], "900 K": [0.92, 0.92, 0.97, 1.5]}, "seebeck_mass_in_electron_masses": {"300 K": [0.78, 0.78, 0.8, 0.77], "600 K": [0.8, 0.8, 0.81, 0.81], "900 K": [0.82, 0.82, 0.83, 0.84]}, "highest_power_factor_over_relaxation_time_1e10_W_per_m_K2_s": {"300 K": 4.0, "600 K": 10, "900 K": 16}, "doping_at_that_power_factor_per_cm3": {"300 K": 6e+19, "600 K": 1e+20, "900 K": 2e+20}, "seebeck_coefficient_at_that_power_factor_microvolt_per_K": {"300 K": -137, "600 K": -146, "900 K": -162}, "gap_of_these_bands_eV": 3.45}, "ground_state": {"method": "r²SCAN", "program": "dft", "energy_above_hull_meV_per_atom": 0, "magnetic_order": "none"}, "notes_on_the_results": {"notes": ["The bands have a gap of 3.45 eV, against a gap of 3.61 eV without spin–orbit coupling.", "Within 0.3 eV of their bottom, the conduction bands have minima at the zone-boundary point k = (1, 0, −0.5) (one valley). Here k is in the reciprocal axes of the conventional cell. Valleys with a barrier of under 15 meV between them count as one."]}, "run_times": {"this_property": ["r²SCAN+SOC single point with band energies, 3 runs (16 atoms, 48 k-points): from 16 s (bands at 32 k-points) to 52 s (bands at 214 k-points) on 16 vCPUs (AMD EPYC), summing to 93 s.", "BoltzTraP2, band interpolation and Boltzmann transport (16 atoms, 13 bands, 256 irreducible k-points): 7 s on 4 vCPUs (AMD EPYC).", "BoltzTraP2, band interpolation and search for valleys (16 atoms, 13 bands, 256 irreducible k-points): 3 s on 4 vCPUs (AMD EPYC).", "Together these used 25 vCPU-minutes."]}}